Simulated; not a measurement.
{"series": "AlN with 8 X on cation sites and 8 Hf on cation sites, in a cell of 48 formula units, as a film at +3% strain", "what_changes": "the element X", "about": "These values are gathered from the members' own records, and the series may have further members that aren't given here. A pair of members is compared in the methods that have both. The methods disagree on it if two put it in opposite orders, each by more than any stated margin, and it's otherwise too close to tell if one is within that margin. Signs are counted likewise. A percentage is null where the mean size is within the margin. Agreement between methods doesn't show that they're right.", "quantities": [{"quantity": "the wurtzite phase's gap, in eV", "methods_and_checks": ["DFT, from structures that the learned potential PET-MAD proposed. Each semilocal functional has its own relaxations, and any other method is a single point on those of r²SCAN+rVV10. A film is a bulk cell, strained from its own composition's stress-free wurtzite phase. The gap counts a defect's level. The nearest checks against measurements follow. The HSE06 gap, against AlScN, AlBN, AlYN and ZnMgO films: 12% off on 13 values (mark 10%); the changes are 39% off; 7 of 8 go the right way. This missed our marks."], "members": [{"member": "Mg", "r²SCAN+rVV10": 2.38, "r²SCAN": 2.42, "PBEsol": 1.94, "LDA": 1.85, "HSE06": 3.18}, {"member": "Ca", "r²SCAN+rVV10": 2.04, "r²SCAN": 2.08, "PBEsol": 1.65, "LDA": 1.57, "HSE06": 2.83}, {"member": "Zn", "r²SCAN+rVV10": 2.36, "r²SCAN": 2.41, "PBEsol": 1.97, "LDA": 1.89, "HSE06": 3.2}], "agreement": {"margin": 0.03, "all methods": {"on_each_member's_sign": {"agree": 3, "disagree": 0}, "on_each_pair's_order": {"agree": 2, "disagree": 0, "too_close_to_tell": 1}}, "r²SCAN against r²SCAN+rVV10": {"on_each_member's_sign": {"agree": 3, "disagree": 0}, "on_each_pair's_order": {"agree": 2, "disagree": 0, "too_close_to_tell": 1}, "mean_difference": 0.0433, "mean_absolute_difference_as_percent_of_the_mean_size": 1.9, "mean_absolute_difference_in_changes_between_members_as_percent_of_their_mean_size": 2.9}, "PBEsol against r²SCAN+rVV10": {"on_each_member's_sign": {"agree": 3, "disagree": 0}, "on_each_pair's_order": {"agree": 2, "disagree": 0, "too_close_to_tell": 1}, "mean_difference": -0.407, "mean_absolute_difference_as_percent_of_the_mean_size": 18.0, "mean_absolute_difference_in_changes_between_members_as_percent_of_their_mean_size": 14.7}, "LDA against r²SCAN+rVV10": {"on_each_member's_sign": {"agree": 3, "disagree": 0}, "on_each_pair's_order": {"agree": 2, "disagree": 0, "too_close_to_tell": 1}, "mean_difference": -0.49, "mean_absolute_difference_as_percent_of_the_mean_size": 21.7, "mean_absolute_difference_in_changes_between_members_as_percent_of_their_mean_size": 17.6}, "HSE06 against r²SCAN+rVV10": {"on_each_member's_sign": {"agree": 3, "disagree": 0}, "on_each_pair's_order": {"agree": 2, "disagree": 0, "too_close_to_tell": 1}, "mean_difference": 0.81, "mean_absolute_difference_as_percent_of_the_mean_size": 35.8, "mean_absolute_difference_in_changes_between_members_as_percent_of_their_mean_size": 14.7}}}, {"quantity": "the barrier to uniform reversal by the layered hexagonal structure, in meV per formula unit", "methods_and_checks": ["DFT, from structures that the learned potential PET-MAD proposed. Each semilocal functional has its own relaxations, and any other method is a single point on those of r²SCAN+rVV10. A film is a bulk cell, strained from its own composition's stress-free wurtzite phase. A barrier is its top over the starting state, so it leaves out the larger climb from any lower structure on the way. Barriers have no measured values. The nearest checks against measurements follow, for r²SCAN+rVV10. The steepest slope of a uniform reversal's energy against its polarisation, in stress-free cells, against alloy films' coercive fields: 4.0 times as large on 9 values (mark 50%). This missed our marks. In clamped AlScN it's 6 times. Films switch by nuclei and moving walls. That slope's relative changes, against those of coercive fields: the changes are 39% off; 12 of 14 go the right way. This met our marks."], "members": [{"member": "Mg", "r²SCAN+rVV10": 84.2, "r²SCAN": 94.0, "PBEsol": 60.1, "LDA": 53.9, "HSE06": 89.7}, {"member": "Ca", "r²SCAN+rVV10": 150.1, "r²SCAN": 160.6, "PBEsol": 115.7, "LDA": 109.1, "HSE06": 155.9}, {"member": "Zn", "r²SCAN+rVV10": 147.6, "r²SCAN": 156.1, "PBEsol": 121.2, "LDA": 120.3, "HSE06": 155.2}], "agreement": {"margin": 2.0, "all methods": {"on_each_member's_sign": {"agree": 3, "disagree": 0}, "on_each_pair's_order": {"agree": 2, "disagree": 1}}, "r²SCAN against r²SCAN+rVV10": {"on_each_member's_sign": {"agree": 3, "disagree": 0}, "on_each_pair's_order": {"agree": 3, "disagree": 0}, "mean_difference": 9.6, "mean_absolute_difference_as_percent_of_the_mean_size": 7.5, "mean_absolute_difference_in_changes_between_members_as_percent_of_their_mean_size": 3.0}, "PBEsol against r²SCAN+rVV10": {"on_each_member's_sign": {"agree": 3, "disagree": 0}, "on_each_pair's_order": {"agree": 2, "disagree": 1}, "mean_difference": -28.3, "mean_absolute_difference_as_percent_of_the_mean_size": 22.2, "mean_absolute_difference_in_changes_between_members_as_percent_of_their_mean_size": 15.6}, "LDA against r²SCAN+rVV10": {"on_each_member's_sign": {"agree": 3, "disagree": 0}, "on_each_pair's_order": {"agree": 2, "disagree": 1}, "mean_difference": -32.9, "mean_absolute_difference_as_percent_of_the_mean_size": 25.8, "mean_absolute_difference_in_changes_between_members_as_percent_of_their_mean_size": 20.8}, "HSE06 against r²SCAN+rVV10": {"on_each_member's_sign": {"agree": 3, "disagree": 0}, "on_each_pair's_order": {"agree": 2, "disagree": 0, "too_close_to_tell": 1}, "mean_difference": 6.3, "mean_absolute_difference_as_percent_of_the_mean_size": 4.9, "mean_absolute_difference_in_changes_between_members_as_percent_of_their_mean_size": 3.2}}}, {"quantity": "the barrier on the lowest free path found, in meV per formula unit", "methods_and_checks": ["DFT, from structures that the learned potential PET-MAD proposed. Each semilocal functional has its own relaxations, and any other method is a single point on those of r²SCAN+rVV10. A film is a bulk cell, strained from its own composition's stress-free wurtzite phase. A barrier is its top over the starting state, so it leaves out the larger climb from any lower structure on the way. On a free path the rows of atoms needn't reverse in step, so its barrier depends on the cell's size. The main method is r²SCAN+rVV10. The other methods have only the saddle that is highest in the main one. Barriers have no measured values. The nearest checks against measurements follow, for r²SCAN+rVV10. The steepest slope of a uniform reversal's energy against its polarisation, in stress-free cells, against alloy films' coercive fields: 4.0 times as large on 9 values (mark 50%). This missed our marks. In clamped AlScN it's 6 times. Films switch by nuclei and moving walls. That slope's relative changes, against those of coercive fields: the changes are 39% off; 12 of 14 go the right way. This met our marks."], "members": [{"member": "Mg", "r²SCAN+rVV10": 46.6, "r²SCAN": 46.6, "PBEsol": 42.4, "LDA": 41.7, "HSE06": 46.0}, {"member": "Ca", "r²SCAN+rVV10": 36.7, "r²SCAN": 36.7, "PBEsol": 32.8, "LDA": 32.2, "HSE06": 35.8}, {"member": "Zn", "r²SCAN+rVV10": 58.2, "r²SCAN": 57.0, "PBEsol": 54.6, "LDA": 56.1, "HSE06": 56.3}], "agreement": {"margin": 2.0, "all methods": {"on_each_member's_sign": {"agree": 3, "disagree": 0}, "on_each_pair's_order": {"agree": 3, "disagree": 0}}, "r²SCAN against r²SCAN+rVV10": {"on_each_member's_sign": {"agree": 3, "disagree": 0}, "on_each_pair's_order": {"agree": 3, "disagree": 0}, "mean_difference": -0.4, "mean_absolute_difference_as_percent_of_the_mean_size": 0.8, "mean_absolute_difference_in_changes_between_members_as_percent_of_their_mean_size": 5.6}, "PBEsol against r²SCAN+rVV10": {"on_each_member's_sign": {"agree": 3, "disagree": 0}, "on_each_pair's_order": {"agree": 3, "disagree": 0}, "mean_difference": -3.9, "mean_absolute_difference_as_percent_of_the_mean_size": 8.3, "mean_absolute_difference_in_changes_between_members_as_percent_of_their_mean_size": 2.8}, "LDA against r²SCAN+rVV10": {"on_each_member's_sign": {"agree": 3, "disagree": 0}, "on_each_pair's_order": {"agree": 3, "disagree": 0}, "mean_difference": -3.83, "mean_absolute_difference_as_percent_of_the_mean_size": 8.1, "mean_absolute_difference_in_changes_between_members_as_percent_of_their_mean_size": 13.0}, "HSE06 against r²SCAN+rVV10": {"on_each_member's_sign": {"agree": 3, "disagree": 0}, "on_each_pair's_order": {"agree": 3, "disagree": 0}, "mean_difference": -1.13, "mean_absolute_difference_as_percent_of_the_mean_size": 2.4, "mean_absolute_difference_in_changes_between_members_as_percent_of_their_mean_size": 6.0}}}, {"quantity": "the polarisation that reverses by the layered hexagonal structure, in μC/cm²", "methods_and_checks": ["DFT, from structures that the learned potential PET-MAD proposed. Each semilocal functional has its own relaxations, and any other method is a single point on those of r²SCAN+rVV10. A film is a bulk cell, strained from its own composition's stress-free wurtzite phase. The nearest checks against measurements follow, for r²SCAN+rVV10. The polarisation, against the remanent one of AlScN, AlBN, AlYN, AlGdN, GaScN and ZnMgO films: 7% off on 15 values (mark 10%); the changes are 37% off; 6 of 6 go the right way. This met our marks."], "members": [{"member": "Mg", "r²SCAN+rVV10": 95.0, "r²SCAN": 96.4, "PBEsol": 91.7, "LDA": 91.4}, {"member": "Ca", "r²SCAN+rVV10": 94.7, "r²SCAN": 95.5, "PBEsol": 92.3, "LDA": 92.3}, {"member": "Zn", "r²SCAN+rVV10": 102.6, "r²SCAN": 103.4, "PBEsol": 100.6, "LDA": 101.3}], "agreement": {"margin": 0.3, "all methods": {"on_each_member's_sign": {"agree": 3, "disagree": 0}, "on_each_pair's_order": {"agree": 2, "disagree": 1}}, "r²SCAN against r²SCAN+rVV10": {"on_each_member's_sign": {"agree": 3, "disagree": 0}, "on_each_pair's_order": {"agree": 2, "disagree": 0, "too_close_to_tell": 1}, "mean_difference": 1.0, "mean_absolute_difference_as_percent_of_the_mean_size": 1.0, "mean_absolute_difference_in_changes_between_members_as_percent_of_their_mean_size": 7.6}, "PBEsol against r²SCAN+rVV10": {"on_each_member's_sign": {"agree": 3, "disagree": 0}, "on_each_pair's_order": {"agree": 2, "disagree": 0, "too_close_to_tell": 1}, "mean_difference": -2.57, "mean_absolute_difference_as_percent_of_the_mean_size": 2.6, "mean_absolute_difference_in_changes_between_members_as_percent_of_their_mean_size": 16.5}, "LDA against r²SCAN+rVV10": {"on_each_member's_sign": {"agree": 3, "disagree": 0}, "on_each_pair's_order": {"agree": 2, "disagree": 0, "too_close_to_tell": 1}, "mean_difference": -2.43, "mean_absolute_difference_as_percent_of_the_mean_size": 2.5, "mean_absolute_difference_in_changes_between_members_as_percent_of_their_mean_size": 29.1}}}]}